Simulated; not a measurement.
{"reaction": "Li(dmp) → Li + dmp", "what": "Loss of dmp from (3-dimethylaminopropyl)lithium as a radical, in the gas", "ligands": {"dmp": "3-dimethylaminopropyl"}, "about": "Each species is calculated as one uncharged molecule in vacuum, in its lowest form found, whatever its form in a real solid, liquid or vapour. Molecules are chosen to fill series, and some have never been made.", "series": ["Loss of dmp from M(dmp) as a radical, in the gas", "Loss of X from LiX as a radical, in the gas"], "method": {"program": "The DFT code, in Gaussian basis sets, with all electrons and scalar relativity (X2C).", "structures": "Shapes, conformers and spins were searched with the learned potential OrbMol-v2. The lowest few of each spin were then relaxed in PBE0-D3(BJ), which also gave the harmonic vibrations. That used x2c-TZVPPall on C and H, and the energies' basis on other atoms.", "energies": "Single points on those structures, each with a search for lower electronic states, in x2c-TZVPPall (quadruple zeta from K on) with added diffuse functions, and with no counterpoise correction. Open shells are unrestricted, and so is a singlet where that lowers it. Each species has the spin that is lowest in ωB97M-V, which is the main method. ωB97M(2) is a double hybrid.", "CCSD(T)": "On restricted Hartree–Fock orbitals, in x2c-TZVPPall, plus MP2's change on going to x2c-QZVPPall with added diffuse functions. Hf to Hg instead have cc-pwCVTZ-PP and cc-pwCVQZ-PP, with core potentials. The valence is correlated, with any shells just under it, and the rest is frozen. It isn't extrapolated to a complete basis.", "thermal_terms": "An ideal gas at 1 bar, of rigid rotors with PBE0-D3(BJ)'s unscaled harmonic vibrations. The entropy of modes under about 100 cm⁻¹ is damped by Grimme's formula. Only one conformer counts, so entropies and free energies of floppy molecules are rough. All the methods share these terms, and the spin–orbit shift.", "charges_and_bond_orders": "Intrinsic charges and spin populations come from the DFT code's own form of intrinsic atomic orbitals, and bond orders are Wiberg–Mayer indices in similar orbitals.", "spin_orbit_coupling": "Only degenerate radicals' first-order lowering is counted, from their PBE0 orbitals, or for a free atom from the DFT code's built-in PBE atom."}, "check_against_measurements": "This reaction counts as unchecked, as the check had too few cases like it. On 36 measured main-group bond enthalpies (nearly all to H, halogens or alkyls, and none of them to Ga or In), ωB97M-V is off by a mean of 10 kJ/mol (3.1%), and passes the marks that were set beforehand.", "check_of_the_search": "Of 139 random reactions that were searched again, with 2.5 times the effort and other random starts, 0 of 263 species and 2 of 32 saddles came out over 4 kJ/mol lower. The largest fall in a barrier was 41 kJ/mol (13%). The reaction enthalpies moved by a mean of 0.1 kJ/mol (0.04%). That leaves out 1 whose repeat hadn't ended.", "products_less_reactants": {"enthalpy_at_298_K_kJ_per_mol": {"ωB97M-V": 247.4, "PBE0-D3(BJ)": 222.5, "r²SCAN-D4": 213.2, "ωB97M(2)": 241.0, "CCSD(T)": 245.3}, "agreement": "The 5 values agree on its sign. They span 34 kJ/mol, or 14% of ωB97M-V's.", "its_parts_kJ_per_mol": {"ωB97M-V electronic energy": 252.5, "spin–orbit shift": 0.0, "PBE0-D3(BJ) zero-point energy": -10.4, "heating to 298 K": 5.3}, "PBE0-D3(BJ)_entropy_at_298_K_J_per_mol_K": 139, "ωB97M-V_Gibbs_energy_at_1_bar_kJ_per_mol": {"298 K": 206, "500 K": 178, "700 K": 150}, "D3(BJ)_dispersion's_part_of_PBE0's_value_kJ_per_mol": 7.5}, "the_broken_bond_in_PBE0-D3(BJ)": {"ligand": "dmp", "binds": "by 2 of its 2 possible donor atoms", "distances_Å": {"Li–C": 1.99, "Li–N": 2.013}, "sum_of_those_bonds'_orders": 0.45, "ligand's_intrinsic_charge_e": -0.76, "ligand's_Bader_charge_e": -0.88, "electronic_energy_to_part_the_unrelaxed_fragments_kJ_per_mol": 278, "their_relaxation_afterwards_kJ_per_mol": {"the rest": 0, "the ligand": -52}}, "ceilings_on_the_rate": {"method": "A rough ceiling, as no path was searched: the equilibrium constant, times the rate at which the two products would rejoin if every collision of hard spheres 5 Å across did so, and at most kT/h. A barrier to rejoining, a change of spin or the need to line up makes the real rate lower, perhaps by powers of ten. It's the forward rate alone, in the high-pressure limit, so a small molecule at a reactor's pressure can be far slower, and a surface far faster. The rates aren't checked against measurements, and an error of 10 kJ/mol changes one 8-fold at 300 °C. The methods share their entropies, whose error can be tenfold too, and isn't in the spread.", "200 °C": {"log10_of_the_rate_per_s": {"ωB97M-V": -9.9, "PBE0-D3(BJ)": -7.1, "r²SCAN-D4": -6.1, "ωB97M(2)": -9.2, "CCSD(T)": -9.6}, "spread_across_methods_in_powers_of_ten": 3.8, "in_ωB97M-V": {"set_by": "the products' parting", "ΔH_kJ_per_mol": 248, "log10_of_the_prefactor_of_exp(−ΔH/RT)_per_s": 17.5}}, "300 °C": {"log10_of_the_rate_per_s": {"ωB97M-V": -5.1, "PBE0-D3(BJ)": -2.9, "r²SCAN-D4": -2.0, "ωB97M(2)": -4.6, "CCSD(T)": -4.9}, "spread_across_methods_in_powers_of_ten": 3.1, "in_ωB97M-V": {"set_by": "the products' parting", "ΔH_kJ_per_mol": 249, "log10_of_the_prefactor_of_exp(−ΔH/RT)_per_s": 17.5}}, "400 °C": {"log10_of_the_rate_per_s": {"ωB97M-V": -1.8, "PBE0-D3(BJ)": 0.1, "r²SCAN-D4": 0.8, "ωB97M(2)": -1.3, "CCSD(T)": -1.7}, "spread_across_methods_in_powers_of_ten": 2.7, "in_ωB97M-V": {"set_by": "the products' parting", "ΔH_kJ_per_mol": 249, "log10_of_the_prefactor_of_exp(−ΔH/RT)_per_s": 17.5}}}, "species": [{"species": "Li(dmp)", "name": "(3-dimethylaminopropyl)lithium", "formula": "C5H12LiN", "spin": "singlet", "starts_relaxed": {"by the learned potential": 24, "by DFT, until clearly higher": 1}, "in_PBE0-D3(BJ)": {"bonds_to_the_centre": [{"ligand": "dmp", "count": 1, "binds": "by 2 of its 2 possible donor atoms", "distances_Å": {"Li–C": 1.99, "Li–N": 2.013}, "sum_of_those_bonds'_orders": 0.45, "ligand's_intrinsic_charge_e": -0.76}], "angles_degrees": {"C–Li–N": [98]}, "centre's_charge_e": {"intrinsic": 0.76, "Bader": 0.88}, "dipole_moment_D": 5.27, "highest_filled_level_eV": -4.24, "orbital_gap_eV": 3.63, "zero_point_energy_kJ_per_mol": 437.0, "entropy_at_298_K_J_per_mol_K": 369, "strongest_harmonic_infrared_bands_[cm⁻¹,km/mol]": [[397, 68], [2931, 66], [2956, 109], [2987, 188], [3071, 72]], "atoms_Å": "Li 0.000 0.000 0.000; C 0.379 -0.317 -1.928; C -1.034 -0.748 -2.326; C -2.116 -0.030 -1.525; N -2.001 -0.210 -0.061; C -2.915 0.685 0.627; C -2.286 -1.589 0.312; H 1.110 -1.039 -2.305; H 0.615 0.633 -2.430; H -1.155 -1.829 -2.190; H -1.294 -0.573 -3.384; H -2.030 1.046 -1.712; H -3.128 -0.335 -1.842; H -3.963 0.490 0.354; H -2.819 0.564 1.708; H -2.686 1.720 0.370; H -2.224 -1.700 1.396; H -3.294 -1.893 -0.008; H -1.564 -2.262 -0.150"}}, {"species": "Li", "name": "lithium atom", "formula": "Li", "spin": "doublet", "⟨S²⟩_in_ωB97M-V": 0.75, "in_PBE0-D3(BJ)": {"centre's_intrinsic_spin_population": 1.0, "dipole_moment_D": 0.0, "highest_filled_level_eV": -3.81, "orbital_gap_eV": 3.04, "zero_point_energy_kJ_per_mol": 0.0, "entropy_at_298_K_J_per_mol_K": 139, "atoms_Å": "Li 0.000 0.000 0.000"}}, {"species": "dmp", "name": "3-dimethylaminopropyl radical", "formula": "C5H12N", "smiles": "[CH2]CCN(C)C", "spin": "doublet", "⟨S²⟩_in_ωB97M-V": 0.753}], "run_times": ["search over shapes, conformers and spins, with the learned potential OrbMol-v2, 2 runs (18 to 19 atoms): 28 to 92 s each on 4 vCPUs (AMD EPYC).", "PBE0-D3(BJ) relaxations and vibrations, in the DFT code, 2 runs (18 to 19 atoms): 72 to 151 s each on 8 vCPUs (AMD EPYC, Intel Xeon).", "single points in four functionals, with PBE0's charges and bond orders, in the DFT code, 2 runs (18 to 19 atoms): 45 to 98 s each on 8 vCPUs (AMD EPYC).", "PBE0-D3(BJ) relaxations and vibrations, in the DFT code (1 atoms): 8 s on 4 vCPUs (AMD EPYC).", "single points in four functionals, with PBE0's charges and bond orders, in the DFT code (1 atoms): 13 s on 4 vCPUs (AMD EPYC).", "CCSD(T) in a triple-zeta basis, and MP2 in a quadruple-zeta one, in the DFT code, 2 runs (18 to 19 atoms): 172 to 506 s each on 16 vCPUs (AMD EPYC).", "CCSD(T) in a triple-zeta basis, and MP2 in a quadruple-zeta one, in the DFT code (1 atoms): 5 s on 4 vCPUs (AMD EPYC).", "PBE0-D3(BJ) single points of the two unrelaxed fragments, in the DFT code (18 atoms): 9 s on 4 vCPUs (AMD EPYC)."]}